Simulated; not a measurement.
{"formula": "YAuIn3", "space_group": "I4mm", "property": "optical response and colour of a metal", "method": {"name": "r²SCAN", "program": "dft", "known_error": "In our tests on 21 metals, its reflectance near 633 nm missed the measured one by 4 percentage points in the median, but by 19 to 28 in copper, TiN and AuAl₂, and in an earlier test by 38 in VN."}, "notes": ["The spectrum is that of independent particles, without local fields or spin–orbit coupling. The free electrons' damping isn't calculated, but taken as 0.1 eV. The transitions between bands are smeared by 0.1 eV, and their lifetimes, which would smooth peaks and dips, are left out.", "A reflectance is a flat surface's at normal incidence, and the colour is that of its mirror reflection in daylight. They and ε are means over polarisations. The film is free-standing and has that mean ε, and the sunlight is AM1.5G. The sphere is far smaller than the wavelength, and a value for a range is a mean over photon energy.", "r²SCAN puts the filled d bands of Au too high, so any transitions from them begin too low, in a true metal by some tenths of an eV.", "The lowest plasmon is taken as the first energy at which ε₁ rises through zero with an ε₂ under 2, or under 5 if that zero is sharp. The strongest peak of energy loss can lie far higher. Over 8 eV ε₁ often grazes zero, so the plasmon can be many eV wide, and another zero could have counted. Its energy hasn't been tested against measurement."], "structure": {"cell": {"a": 4.418, "c": 12.465}, "sites": [["Y", "2a", 0, 0, 0], ["Au", "2a", 0, 0, 0.4134], ["In", "2a", 0, 0, 0.6226], ["In", "4b", 0, 0.5, 0.2773]], "relaxed_in": "r²SCAN", "starting_structure": "a guess, made by putting other elements into a known structure and scaling its cell"}, "values": {"unscreened_plasma_energy_of_free_electrons_eV": 4.02, "least_unscreened_plasma_energy_over_polarisations_eV": 2.47, "polarisation_of_plasmon_and_onset": "across c", "lowest_plasmon_eV": 11.43, "interband_onset_eV": null, "reflectance_percent": {"450 nm": 63, "550 nm": 61, "633 nm": 62, "650 nm": 63}, "permittivity_at_633_nm": {"ε1": -3.7, "ε2": 30}, "interband_ε2": {"0.5 eV": 40, "0.75 eV": 51, "1 eV": 38, "1.25 eV": 30, "1.5 eV": 37, "2 eV": 28, "3 eV": 19, "5 eV": 3.8}, "plasmonic_quality_−ε1/ε2_at_633_nm": 0.12, "colour_CIELAB": {"L*": 83, "a*": 0, "b*": -2, "C*": 2}, "sunlight_absorbed_by_an_opaque_piece_percent": 37, "daylight_through_a_10_nm_film_percent": 15, "width_of_hyperbolic_range_eV": 0.02, "absorption_of_a_small_sphere_in_water_um2_per_um3": {"400 to 700 nm": 11, "700 to 1350 nm": 3.8}, "mean_interband_ε2_from_800_to_2500_nm": 40}, "ground_state": {"method": "r²SCAN", "program": "dft", "energy_above_hull_meV_per_atom": 113, "magnetic_order": "none"}, "notes_on_the_results": {"notes": ["The free electrons' plasma energy is 4.02 eV (4.6 across c and 2.5 along c). The plasmon is given for light polarised across c, where the crystal conducts best. That polarisation's ε₁ first rises through zero at 1.21 eV, but with an ε₂ of 24 that is too damped to count as a plasmon. The lowest zero that is sharp, or has little loss, is the plasmon at 11.43 eV.", "Up to 8 eV, the mean ε₂ of the transitions between bands has local peaks of 52 at 0.8 eV and 36 at 1.6 eV. For light polarised across c, the ε₂ of the transitions between bands is already over 1 at 0.3 eV, the lowest energy that is looked at, so no onset is given. A clear window, in which it stays under 1 just above the plasmon, is looked for only where the plasmon lies under 5 eV.", "The absorption of a small sphere of it in water has no strong, clear peak between 0.5 and 5 eV, but rises to 120 μm² per μm³ by 5 eV. The sphere's plasmon needs ε₁ near −3.5 and a small ε₂.", "From 0.31 eV to 1.20 eV, ε₁ is negative for one polarisation and positive for another, and that is the widest of several such stretches. But to count as hyperbolic it has to be larger in size than ε₂ in both, and no such range is 0.05 eV wide. Within that stretch it comes nearest at 0.37 eV, where ε is −66 + 55i across c and 22 + 18i along c."]}, "run_times": {"this_property": ["r²SCAN single point with independent-particle optics (5 atoms, 512 k-points, 75 bands, k·p interpolation between the k-points): 61 s on 4 vCPUs (AMD EPYC)."]}}